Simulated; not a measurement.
{"formula": "Ni6OF11", "space_group": "Cm", "property": "effective masses", "method": {"name": "r²SCAN+U without spin–orbit coupling or phonons, as the bare bands' conductivity masses, averaged over each edge's carriers at 300 K", "program": "The DFT code and BoltzTraP2 26.3.1"}, "notes": ["A carrier's mass is the harmonic mean over directions.", "The distance to the next band is the least at one k-point, among the states within 0.1 eV of the edge.", "The moments are held in their order, which a real crystal may have lost at 300 K. Another order, even of nearly the same energy, can halve or double a heavy mass.", "Values are capped at 50 mₑ. A heavier mass is only rough, and the interpolation's noise can make it far too light.", "The calculated cell is nearly 6 copies of a smaller one. That folds the bands, so the next band can be the same one, brought from another wavevector.", "These masses can depend strongly on the U, and with the same U two codes differed by a quarter in one of our tests. Real carriers in such a crystal may hop as small polarons, which are left out.", "The remaining notes are on the crystal's structure and ground state.", "In our tests on five chlorides and bromides, the gap in r²SCAN with a U was up to 1.5 eV too narrow. We have tested no fluoride, whose gap may be several eV too narrow.", "r²SCAN+U can choose the wrong magnetic order, or give one to a crystal that really has none."], "caution": "Some of these results are doubtful; see the notes after them.", "structure": {"cell": {"a": 8.975, "b": 6.62, "c": 7.227, "beta": 111.82}, "sites": [["Ni", "2a", 0, 0, 0], ["Ni", "2a", 0.0019, 0, 0.4866], ["Ni", "2a", 0.3234, 0, 0.3275], ["Ni", "2a", 0.3318, 0, 0.8248], ["Ni", "2a", 0.6631, 0, 0.1583], ["Ni", "2a", 0.6675, 0, 0.6576], ["O", "2a", 0.0978, 0, 0.2887], ["F", "2a", 0.2317, 0, 0.0268], ["F", "2a", 0.4349, 0, 0.6249], ["F", "2a", 0.5578, 0, 0.3582], ["F", "2a", 0.7655, 0, 0.9564], ["F", "2a", 0.9021, 0, 0.6958], ["F", "4b", 0.1662, 0.1979, 0.6577], ["F", "4b", 0.3288, 0.3038, 0.3269], ["F", "4b", 0.4981, 0.1974, 0.9911]], "relaxed_in": "r²SCAN+U (U = 2.4 eV on Ni)", "starting_structure": "a calculated one from the Materials Project"}, "values": {"electron_mass_mₑ": 46, "electron_masses_by_direction_mₑ": {"along b": 16, "along a": "over 50", "normal to the ab plane": "over 50"}, "electron_density_of_states_mass_mₑ": 21, "effective_density_of_conduction_states_at_300_K_per_cm3": 2.4e+21, "distance_to_the_next_conduction_band_of_its_spin_eV": 2.7, "hole_mass_mₑ": 5.5, "hole_masses_by_direction_mₑ": {"along a": 2.6, "along b": 6.3, "normal to the ab plane": "over 50"}, "hole_density_of_states_mass_mₑ": 5.6, "effective_density_of_valence_states_at_300_K_per_cm3": 3.4e+20, "distance_to_the_next_valence_band_of_its_spin_eV": 0.17}, "ground_state": {"method": "r²SCAN+U", "program": "dft", "energy_above_hull_meV_per_atom": 34, "magnetic_order": "antiferromagnetic"}, "notes_on_the_results": {"notes": ["Electrons: 16.4 mₑ along b, 230 along a and over 100000 normal to the ab plane, with a harmonic mean of 46.0. Their density-of-states mass, with all bands and valleys, is 20.9 mₑ. At the edge's own wavevector, the next band of its spin lies 2.84 eV higher. Among the states within 0.1 eV of the edge, that vertical distance falls to about 2.70 eV.", "Holes: 2.59 mₑ along a, 6.29 along b and 1000 normal to the ab plane, with a harmonic mean of 5.49. Their density-of-states mass, with all bands and valleys, is 5.64 mₑ. At the edge's own wavevector, the next band of its spin lies 0.31 eV lower. Among the states within 0.1 eV of the edge, that vertical distance falls to about 0.17 eV.", "The gap of these bands, 1.45 eV, is well under HSE06's, 2.92, but HSE06 can overstate the gaps of such compounds, so either may be the nearer."], "on_the_method": {"known_error": "We have no test on magnets or on bands as narrow as its electrons' and holes', whose masses depend strongly on the functional and the U, and whose real carriers often hop as small polarons."}}, "run_times": {"this_property": ["r²SCAN+U single point with band energies, 7 runs (36 atoms, 98 k-points, spin-polarised): from 41 s (bands at 1 k-point) to 3.6 min (bands at 160 k-points) on 16 vCPUs (AMD EPYC), summing to 20 min.", "BoltzTraP2, band interpolation and Boltzmann transport (36 atoms, 8 bands, 183 irreducible k-points): 5 s on 4 vCPUs (Intel Xeon).", "Together these used 5.2 vCPU-hours."]}}